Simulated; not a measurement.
{"formula": "Ba4CaInAl5", "space_group": "P-6m2", "property": "orbital make-up of the electronic states", "method": {"name": "r²SCAN, with Löwdin's projections of the states", "program": "our DFT code", "known_error": "In our tests on 61 crystals, our DFT code and VASP agreed within 0.05 eV on a centre and 1 point on a share nine times in ten, but another choice of orbitals often changes a share by 10 to 60% of itself, and typically moves a centre by 0.1 eV, or by 0.3 for an early metal's d and 0.7 for a metal's p."}, "notes": ["Our DFT code projects the states on free atoms' orbitals, made orthogonal by Löwdin's method, and our own script averages over energy, so counts and shares are approximate.", "A shell's centre is the mean energy of the middle 80% of its filled states, over all its element's atoms, and its marks are the means around their 10% and 90% points. Its count includes its share of the bonds, so a formally empty shell has one too.", "Energies are from the Fermi level, and states are counted down to −17 eV. A shell may have gaps between its marks, so its centre is a mean and needn't be a level. Weight in a distant band can pull a mark far out, and the centre too.", "Densities of states are of both spins, and are converged to about 5%, except beside narrow peaks and in dips. Those at the Fermi level are averaged over about 0.1 eV, so beside a steep edge they take in its tail.", "The rest of the states lies in shells that aren't named, such as most elements' outer s, or in no orbital, as between the atoms. Most metals' empty p shells aren't projected on, so their neighbours' counts and shares take in part of that weight.", "The empty d shells of Ba and Ca are projected on for the shares, and not for the counts.", "The d shells of Ba and Ca are wide enough to take in part of the neighbours' states, so their weight at the Fermi level can be too high.", "These states are calculated without spin–orbit coupling, which would split Ba 5p and In 5p."], "structure": {"cell": {"a": 6.048, "c": 10.885}, "sites": [["Ba", "2g", 0, 0, 0.3264], ["Ba", "2h", "1/3", "2/3", 0.1958], ["Ca", "1e", "2/3", "1/3", 0], ["In", "1a", 0, 0, 0], ["Al", "2i", "2/3", "1/3", 0.3207], ["Al", "3k", 0.4868, 0.5132, 0.5]], "relaxed_in": "r²SCAN", "starting_structure": "a calculated one from the Open Quantum Materials Database"}, "values": {"filled_shells": {"Ba 5p": {"electrons_per_atom": 6.0, "centre_eV": -14.07, "lower_mark_eV": -14.5, "upper_mark_eV": -13.5}, "In 5s": {"electrons_per_atom": 1.6, "centre_eV": -4.8, "lower_mark_eV": -5.1, "upper_mark_eV": -4.0}, "In 5p": {"electrons_per_atom": 3.5, "centre_eV": -0.62, "lower_mark_eV": -1.9, "upper_mark_eV": -0.2}, "Al 3p": {"electrons_per_atom": 2.6, "centre_eV": -2.25, "lower_mark_eV": -6.8, "upper_mark_eV": -0.6}}, "states_at_the_fermi_level_per_eV_per_atom": 0.58, "mean_states_per_eV_per_atom_in_ranges_from_the_fermi_level": {"−1.5 to 0 eV": 0.69, "−0.3 to 0 eV": 0.66, "0 to 0.3 eV": 0.46, "0 to 1.5 eV": 0.58}, "shares_at_the_fermi_level_percent": {"Ba 5d": 32, "Al 3p": 30, "In 5p": 21, "Ca 3d": 8, "the rest": 9}, "states_at_the_fermi_level_per_eV_per_atom_of_its_element": {"Ba 5d": 0.51, "Ca 3d": 0.54, "In 5s": 0.014, "In 5p": 1.34, "Al 3p": 0.39}}, "ground_state": {"method": "r²SCAN", "program": "our DFT code", "energy_above_hull_meV_per_atom": 7, "magnetic_order": "none"}, "notes_on_the_results": {"notes": ["Within 1.5 eV of the Fermi level the density of states, per eV and atom and averaged over about 0.1 eV, is highest (1.00) at +0.90 eV. Within 1.5 eV of the Fermi level it is lowest (0.15) at +0.50 eV."]}, "run_times": {"this_property": ["Our DFT code, r²SCAN single point with density of states, 2 runs (11 atoms, 196 k-points, 1,014-point k-mesh for the density of states): 29 to 34 s each on 16 vCPUs (AMD EPYC).", "Of these, the runs added for the analysis of the shells (methods run: r²SCAN) used 9.1 vCPU-minutes.", "Of these, the runs added for the analysis of the Fermi level (methods run: r²SCAN) used 7.7 vCPU-minutes.", "A calculation may also rest on runs that weren't added for it."]}}